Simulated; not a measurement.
{"material": "A free film of monoclinic (P2₁/c) HfO2 with (101) faces, 8 layers of cations thick, at its crystal's own lattice, with 2 × (H2O taken up) on each face of the cell", "series": ["A free film of monoclinic (P2₁/c) HfO2 with (101) faces, 8 layers of cations thick, at its crystal's own lattice, with both faces ended alike. What changes is the ending.", "A free film of HfO2 with faces that come from the fluorite cube's {110}, 8 layers of cations thick, at its crystal's own lattice, with 2 × (H2O taken up) on each face of the cell. What changes is the phase and its face.", "A free film of a compound in the phase monoclinic (P2₁/c) with (101) faces, 8 layers of cations thick, at its crystal's own lattice, with 2 × (H2O taken up) on each face of the cell. What changes is the compound.", "A free film of monoclinic (P2₁/c) HfO2 with (101) faces, 8 layers of cations thick, at its crystal's own lattice, with n × (H2O taken up) on each face of the cell. What changes is the number n."], "method": "Plane-wave PAW DFT in VASP 6.6.1, with static nuclei and a 600 eV cutoff, on a neutral periodic film of Hf16O36H8 with 14 Å of vacuum and a dipole correction. It was cut from the crystal's r²SCAN+rVV10 structure (indexed on a cell of 5.087, 5.183 and 5.249 Å at 90.0°, 99.3° and 90.0°), with a face of 5.183 × 7.878 Å at 90.0°. Energies are on a 2×1 k-mesh that is shifted off Γ. Levels are on a 2×2 one with Γ, which can miss a band's edge, and so are HSE06's energies, as differences from r²SCAN+rVV10's. One-shot HSE06 is HSE06's energy and levels on r²SCAN+rVV10's orbitals, without self-consistency. There is no vibrational energy, substrate or electrode. The learned potential PET-MAD, with an electrostatic term of ours, relaxed 1134 arrangements of a face on 3 cuts of the crystal, with the inside held, and then 96 whole films. With its steps, r²SCAN+rVV10 relaxed 4 structures, and this is the lowest that keeps the phase. The others ended +0.11, +0.11 and +0.22 eV from it. No larger cell was searched, and no other phase unless the film fell into it. Every atom was free, with no symmetry. The other functionals' values are single points on that structure and on its crystal's. By our own marks, a film keeps its phase if at most a twentieth of its middle layers' bonds break, as few are new, and as vectors they lie within 0.42 Å of the crystal's on average. A bond that moves by over 1.2 Å counts as broken.", "known_errors": ["r²SCAN+rVV10's adsorption energies of water, with no vibrations, against 10 heats measured on oxides' powders: 39% off on average (our mark is 25%), and 10 are too large in size; the changes between them are 59% off (mark 50%), and 26 of 33 go the right way. This missed our marks.", "r²SCAN+rVV10's adsorption energies of water and ammonia, with no vibrations, against 6 from thermal desorption off single faces of TiO2 and MgO: 24% off on average (our mark is 25%), and 5 are too large in size; the changes between them are 40% off (mark 50%), and 6 of 6 go the right way. This met our marks.", "r²SCAN+rVV10's surface energies with water, against 7 measured on powders: 62% off on average (our mark is 25%), and 0 are too large in size; the changes between them are 92% off (mark 50%), and 13 of 17 go the right way. This missed our marks.", "The crystals' ionisation energies in HSE06, one-shot or self-consistent, against 9 from photoemission on oxides and GaN: 7% off on average (our mark is 10%), and 3 are too large in size; the changes between them are 71% off (mark 50%), and 24 of 27 go the right way. This missed our marks.", "A search with twice the effort, from another seed, found a lower form, by over 0.02 J/m², in 3 of 34 films with an ending or moved ions that keep their phase. The largest gain was 0.09 J/m², or 8% of their mean surface energy.", "The records give the forms so found, but a film with no such start may have missed as much.", "With hydrogen on the faces, the levels depend on which of several nearly tied arrangements is lowest. In 33 of our first 94 watered films with several forms, those within 0.1 eV of each other differed by over 0.5 eV in the vacuum's step, and by up to 1.9 eV, or 30% of an ionisation energy.", "In PBEsol, Quantum ESPRESSO's energies for each area differ from VASP's by 1.1% on average, in 82 of our bare films.", "On average over the 348 of our bare HfO2 films that had both, one-shot HSE06 differs from self-consistent HSE06 by 0.3% in the energy for each area, +0.05 eV (+0.6%) in the ionisation energy and +0.13 eV (+2.5%) in the gap.", "Another code, our DFT code, with its own PAW files, puts the polar, antipolar and tetragonal crystals' r²SCAN+rVV10 energies over the monoclinic's within 2.1 meV per cation of VASP's, and within 3.5%."], "thickness_at_the_crystal's_density_nm": 1.34, "r²SCAN+rVV10_phase": "Of the 84 bonds that its middle has as cut, it has broken 0, and it has made 0 new. As vectors they lie 0.13 Å from the crystal's. The coordination there is 6.7. So it keeps its phase.", "energies": {"about": "The film's energy over that of its crystal and the gases, for the area of its two faces, so it's their mean. The cell takes up 4 H2O, as free molecules at 0 K.", "surface_energy_J_per_m2": {"r²SCAN+rVV10": 0.472, "r²SCAN": 0.332, "PBEsol": 0.303, "LDA": 0.245, "one-shot HSE06": 0.318, "spread_as_percent_of_the_main_value": 48}, "the_compound's_usual_phase": "monoclinic (P2₁/c)", "the_film's_energy_over_that_phase's_crystal_and_the_gases_meV_per_cation": {"r²SCAN+rVV10": 150.4, "r²SCAN": 105.9, "PBEsol": 96.6, "LDA": 78.0, "one-shot HSE06": 101.3}, "coverage": "4.90 × (H2O taken up) per nm²", "energy_of_the_change_from_the_bare_film_eV": {"for": "each (H2O taken up)", "r²SCAN+rVV10": -2.104, "r²SCAN": -1.958, "PBEsol": -1.859, "LDA": -2.25, "one-shot HSE06": -1.77, "methods_agree_on_the_sign": "yes"}}, "r²SCAN+rVV10_stress": {"about": "The film's stress beyond its crystal's, as the mean of its two faces. It's positive where a face would shrink, and x is along the cell's first axis.", "surface_stress_N_per_m": {"xx": 0.64, "yy": -0.58, "xy": 0.01}}, "levels_eV": {"the_top's_vacuum_over_the_bottom's": {"r²SCAN+rVV10": -0.01, "r²SCAN": -0.01, "PBEsol": -0.01, "LDA": -0.01}, "about_the_edges": "Against the vacuum beside each face. The film's own edges are its last filled and first empty levels, wherever in the film they lie. The crystal's edges are those of the bulk, placed by the mean potential at the middle layers' cations, so they leave out surface states and confinement.", "the_film's_own_edges": {"r²SCAN+rVV10": {"top": {"ionisation_energy": 7.11, "electron_affinity": 2.25}, "bottom": {"ionisation_energy": 7.12, "electron_affinity": 2.26}, "gap": 4.86}, "one-shot HSE06": {"top": {"ionisation_energy": 7.88, "electron_affinity": 1.77}, "bottom": {"ionisation_energy": 7.89, "electron_affinity": 1.78}, "gap": 6.11}}, "the_crystal's_edges": {"r²SCAN+rVV10": {"top": {"ionisation_energy": 7.1, "electron_affinity": 2.54}, "bottom": {"ionisation_energy": 7.11, "electron_affinity": 2.55}, "gap": 4.55}, "one-shot HSE06": {"top": {"ionisation_energy": 7.84, "electron_affinity": 2.08}, "bottom": {"ionisation_energy": 7.85, "electron_affinity": 2.09}, "gap": 5.76}}, "change_in_the_crystal's_ionisation_energy_from_the_bare_film_as_the_faces'_mean": {"r²SCAN+rVV10": 0.79, "one-shot HSE06": 0.79, "methods_agree_on_the_sign": "yes"}}, "r²SCAN+rVV10_structure": {"about": "Coordinations are Hoppe's effective ones, with their weighted bond lengths. An anion's charge is Bader's, with its hydrogens'. A face's anions are those down to 1.2 Å under its outer layer of cations.", "space_group_within_0.05_A": "P2_1", "its_cut_leaves_two_like_faces": true, "the_crystal": {"coordination": 6.8, "bond_A": 2.125, "bader_charge_e": 2.65, "anions": ["4 O on 3 cations at 2.08 Å, -1.30 e", "4 O on 4 cations at 2.19 Å, -1.35 e"]}, "layers_of_cations_from_the_top": {"coordination": [5.8, 6.7, 6.7, 6.7, 6.7, 6.6, 6.7, 5.8], "bond_A": [2.072, 2.129, 2.121, 2.124, 2.124, 2.121, 2.129, 2.072], "bader_charge_e": [2.63, 2.66, 2.65, 2.66, 2.66, 2.65, 2.66, 2.63]}, "spacings_between_them_A": [1.574, 1.736, 1.655, 1.708, 1.655, 1.736, 1.574], "their_changes_from_the_crystal's_percent": [-5.9, 3.8, -1.0, 2.2, -1.0, 3.8, -5.9], "each_face's_anions_and_any_foreign_ones_inside": {"top": ["2 O on 3 cations at 2.09 Å, -1.30 e", "2 OH on 1 cation at 2.00 Å, -0.66 e", "2 OH on 2 cations at 2.14 Å, -0.68 e"], "bottom": ["2 O on 3 cations at 2.09 Å, -1.30 e", "2 OH on 1 cation at 2.00 Å, -0.66 e", "2 OH on 2 cations at 2.14 Å, -0.68 e"]}, "cell_A": [[5.183, 0.0, 0.0], [0.0, 7.878, 0.0], [0.0, 0.0, 30.1]], "fractional_positions": {"H": "0.5085 0.0074 0.7682; 0.2222 0.3345 0.7596; 0.7846 0.1361 0.7271; 0.2302 0.0965 0.7139; 0.7296 0.3222 0.2859; 0.2839 0.2829 0.2729; 0.7227 0.0833 0.2401; 0.0075 0.4107 0.2318", "O": "0.5859 0.9242 0.7491; 0.3707 0.2814 0.7464; 0.8166 0.2261 0.7056; 0.2588 0.5999 0.7017; 0.2000 0.0166 0.6894; 0.7484 0.6196 0.6871; 0.6983 0.9518 0.6488; 0.2528 0.3420 0.6473; 0.7447 0.3619 0.6316; 0.2971 0.7668 0.6298; 0.8101 0.6984 0.5930; 0.2418 0.0866 0.5922; 0.7552 0.1087 0.5758; 0.1773 0.4926 0.5754; 0.6761 0.4448 0.5367; 0.2557 0.8258 0.5360; 0.7427 0.8520 0.5195; 0.3248 0.2301 0.5187; 0.8249 0.1886 0.4812; 0.2427 0.5667 0.4804; 0.7555 0.5927 0.4638; 0.1760 0.9738 0.4632; 0.6773 0.9259 0.4244; 0.2552 0.3099 0.4241; 0.7416 0.3321 0.4077; 0.3098 0.7203 0.4069; 0.7970 0.6520 0.3701; 0.2446 0.0568 0.3683; 0.7525 0.0767 0.3525; 0.1978 0.4668 0.3511; 0.2482 0.7990 0.3127; 0.6997 0.4020 0.3105; 0.7583 0.8188 0.2982; 0.3159 0.1929 0.2943; 0.8707 0.1367 0.2534; 0.0849 0.4945 0.2508", "Hf": "0.5228 0.4061 0.6937; 0.4772 0.8154 0.6929; 0.9598 0.1365 0.6417; 0.0375 0.5771 0.6403; 0.5398 0.8807 0.5851; 0.4576 0.3149 0.5815; 0.9574 0.6221 0.5301; 0.0403 0.0547 0.5265; 0.5401 0.3639 0.4733; 0.4575 0.7965 0.4698; 0.9573 0.1038 0.4184; 0.0397 0.5379 0.4148; 0.5373 0.8415 0.3596; 0.4596 0.2822 0.3582; 0.9767 0.6033 0.3070; 0.0226 0.0125 0.3062"}}, "run_times": ["a search of the faces with the learned potential PET-MAD, 9 runs (48 to 60 atoms): 227 to 500 s each on 16 vCPUs (AMD EPYC, Intel Xeon).", "relaxations with the learned potential PET-MAD, 4 runs (48 to 60 atoms): 30 to 59 s each on 8 vCPUs (AMD EPYC, Intel Xeon).", "a film's PBEsol single point in Quantum ESPRESSO (48 atoms): 507 s on 16 vCPUs (AMD EPYC).", "a crystal's PBEsol single point in Quantum ESPRESSO (12 atoms): 43 s on 8 vCPUs (Intel Xeon)."]}